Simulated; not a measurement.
{"formula": "TlNiIO6", "space_group": "P312", "property": "altermagnetism and spin splitting", "method": {"name": "r²SCAN", "program": "dft", "known_error": "Its classing of a given order agreed with a second analysis for all 137 antiferromagnets in our tests, so it is as sure as the calculated order and structure."}, "notes": ["These values belong to the calculated collinear order, which may well not be the real one, and another order would have others.", "The values leave out spin–orbit coupling.", "The remaining notes are on the crystal's structure and ground state.", "Without a U, r²SCAN can turn an insulating oxide or halide with moments into a metal.", "r²SCAN can give a metal moments that are too large, or that the real one lacks, and can choose the wrong order."], "caution": "The crystal's structure or ground state is in some doubt; see the notes after the results.", "values": {"is_altermagnet": false, "largest_spin_moment_within_a_sphere_μB": 1.62}, "structure": {"cell": {"a": 5.148, "c": 4.744}, "sites": [["Tl", "1a", 0, 0, 0], ["Ni", "1d", "1/3", "2/3", 0.5], ["I", "1f", "2/3", "1/3", 0.5], ["O", "6l", 0.3731, 0.0176, 0.7233]], "relaxed_in": "r²SCAN", "starting_structure": "a calculated one from the Alexandria database"}, "ground_state": {"method": "r²SCAN", "program": "dft", "energy_above_hull_meV_per_atom": 0, "magnetic_order": "antiferromagnetic", "kind_of_order_is_decided_in_this_method": false}, "notes_on_the_results": {"notes": ["In the calculated order, spins are parallel out to 4.74 Å, and opposed in 2/3 of the Ni–Ni pairs at 5.15 Å and in 2/3 at 7.00 Å. The real crystal's pattern can be another.", "It isn't an altermagnet, since a translation takes one spin's atoms to the other's, which makes the two spins' bands the same at every k-point. None of the orders that were searched is one.", "The remaining notes are on the crystal's structure and ground state.", "The magnetic order is undecided, since the lowest states are too close to rank with confidence."]}}